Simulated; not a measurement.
{"formula": "C6H4Ag2N8", "space_group": "Pna2_1", "property": "point defect", "of": {"defect": "S on N's site", "site": ["N", "4a", 0.1491, 0.2803, 0.4725]}, "method": {"name": "r²SCAN+rVV10 supercell at one k-point, searched from several starting structures in PBEsol, corrected for its size, and set against HSE06's band edges", "program": "VASP 6.6.1, with our DFT code for the band edges and the permittivity, and pydefect 0.10.1 for the correction"}, "notes": ["Only the nearest neighbours are listed, so longer bonds may be left out.", "The remaining notes are on the crystal's structure and ground state.", "r²SCAN makes azides too stable beside N₂. So an azide can seem stable though the real one would release energy by giving off N₂.", "The gap in r²SCAN+rVV10 is typically 20 to 30% too narrow, by our tests."], "caution": "Some of these results are doubtful; see the notes after them.", "values": {"stable_charges": null, "transition_levels": null, "formation_energy_with_fermi_level_at_valence_band_top_eV": null, "formation_energy_with_fermi_level_in_mid_gap_eV": null}, "structure": {"cell": {"a": 12.65, "b": 3.493, "c": 19.871}, "sites": [["Ag", "4a", 0.1447, 0.1579, 0], ["Ag", "4a", 0.15, 0.7929, 0.3896], ["C", "4a", 0.1386, 0.6438, 0.6753], ["C", "4a", 0.1427, 0.3927, 0.7907], ["C", "4a", 0.1543, 0.9729, 0.1542], ["C", "4a", 0.1883, 0.7113, 0.6145], ["C", "4a", 0.1969, 0.9052, 0.2173], ["C", "4a", 0.1964, 0.4846, 0.7281], ["N", "4a", 0.0079, 0.6694, 0.0359], ["N", "4a", 0.0194, 0.2742, 0.8595], ["N", "4a", 0.0374, 0.3787, 0.7966], ["N", "4a", 0.0693, 0.305, 0.5036], ["N", "4a", 0.1101, 0.2265, 0.8917], ["N", "4a", 0.1491, 0.2803, 0.4725], ["N", "4a", 0.1889, 0.2986, 0.8491], ["N", "4a", 0.2103, 0.1219, 0.1032], ["H", "4a", 0.0558, 0.7122, 0.6817], ["H", "4a", 0.0734, 0.8957, 0.1426], ["H", "4a", 0.1461, 0.8384, 0.573], ["H", "4a", 0.1472, 0.7795, 0.2559]], "relaxed_in": "r²SCAN+rVV10", "starting_structure": "a measured one from the Crystallography Open Database"}, "ground_state": {"method": "r²SCAN+rVV10", "program": "our DFT code", "energy_above_hull_meV_per_atom": 359, "magnetic_order": "none"}, "notes_on_the_results": {"notes": ["Charges from +1 to −1 were calculated, in a supercell of 240 atoms whose images lie 10.5 Å apart. There, at one mean-value k-point, away from Γ, VASP relaxed 13 defect structures with PBEsol, and then, with r²SCAN+rVV10, the best at each charge that the defect held. A relaxation stops, often at its first step in the second functional, once it is predicted to gain under 4 meV more in the first or 8 meV in the second, and that gain is counted. One that runs out of steps may have up to 50 meV left. The size correction (after Kumagai and Oba) uses a static permittivity taken as 4.9 to 6.0 by axis. In our DFT code's perturbation theory with r²SCAN a polar vibration is too near zero in frequency to fix the permittivity, and that vibration is taken as real and very soft. Of three sites it is on the one that is lowest at a charge of +1, by 1.83 and 1.85 eV in PBEsol. Its other charges were started only there, and on another site its levels may differ. Of the eight sites that N has, only three were calculated.", "The band edges are HSE06's, by our DFT code, 2.8 eV apart. Aligned by the mean electrostatic potential, HSE06's valence-band top lies 0.52 eV below r²SCAN+rVV10's, and its conduction-band bottom 0.43 eV above r²SCAN+rVV10's, whose gap is 1.89 eV with the supercell's settings. Unless it is said below, a deep level stays put while those edges move, so its depth changes by that edge's shift.", "The defect's levels aren't settled, since at a charge of −1 a run didn't finish or didn't settle.", "The study goes on without counting those runs of the defect, so none of the numbers below is settled. As the Fermi level rises through the gap, the defect's charge goes from +1 to 0, then −1. (+1/0) lies 0.73 eV above the valence-band top and 2.11 eV below the conduction-band bottom. (0/−1) lies 1.73 eV above the valence-band top and 1.12 eV below the conduction-band bottom. A missing state could only deepen the donor level.", "At a charge of +1, it has 4 Ag at 2.39 to 2.48 Å and 1 H at 2.69 Å, where N had 1 N at 1.19 Å, 2 Ag at 2.37 to 2.43 Å and 1 H at 2.52 Å (of which 1 N is now 3.40 Å away), and lies 1.3 Å off the site, and one N atom has moved 1.1 Å away from the defect's site. At a charge of 0, with one unpaired electron and 69% of the atoms' spin on one S and two Ag, it has 4 Ag at 2.41 to 2.56 Å and 2 H at 2.46 to 2.92 Å, where N had 1 N at 1.19 Å, 2 Ag at 2.37 to 2.43 Å and 2 H at 2.52 to 2.79 Å (of which 1 N is now 3.08 Å away), and lies 0.8 Å off the site, and one N atom has moved 1.3 Å away from the defect's site. At a charge of −1, it has 4 Ag at 2.41 to 2.50 Å and 2 H at 2.48 to 2.89 Å, where N had 1 N at 1.19 Å, 2 Ag at 2.37 to 2.43 Å and 2 H at 2.52 to 2.79 Å (of which 1 N is now 2.97 Å away), and lies 0.7 Å off the site, and one N atom has moved 1.2 Å away from the defect's site.", "Formation energy, not settled: −0.71 eV with the Fermi level in mid-gap (−1.44 eV at the valence-band top and −1.82 eV at the conduction-band bottom), with chemical potentials, counted from the elements at 0 K, of −0.32 eV for S and 0.00 eV for N, in equilibrium with elemental Ag, elemental C, solid C₃H₆N₆ and solid Ag₂S from the Materials Project. By these energies the crystal can't form from H₂ and N₂ at 1000 K and 1 bar (−0.71 eV for H and −1.03 eV for N), so, of the growths that its competing phases allow, the one that needs the least of those gases is taken, whether or not it is the best. Where the energy is below zero, the defect would form until it had moved the Fermi level. These energies put the crystal 350 meV per atom above its competing phases of other formulas, so it is taken as level with them, which narrows the chemical potentials' range or fixes them.", "At a charge of −1 the defect can capture a hole from the valence-band top, which frees 1.73 eV. Its luminescence isn't settled, since its levels aren't, so these numbers are only for information. The atoms then move, by 8.2 amu^½ Å in mass-weighted distance, and give 0.55 eV to phonons, so the emission peaks at 1.18 eV. Of that relaxation, 0.15 eV is the correction for the cell's size, mostly for the ions' polarisation beyond it. The motion and its forces are only those within the cell. By the forces that set off that motion, the phonons' mean energy is 41 meV, and so the Huang–Rhys factor is 13. That makes the band 0.35 eV wide at half its height in the cold, and 0.43 eV at 300 K. The two states' parabolas cross 0.63 eV up, which is the classical barrier to capture without light. Any error in HSE06's gap passes into these energies.", "At a charge of −1 at least one starting structure didn't settle, or rearranged the whole cell, and is left out.", "The remaining notes are on the crystal's structure and ground state.", "Its volume ends 5% smaller than in the measured structure from which it began."], "on_the_method": {"known_error": "Twenty donors' levels were 0.15 eV from measured ones on average, but the seven deeper than 0.1 eV were 0.4 off and the worst 1.4; formation energies were 0.5 eV off for Schottky and Frenkel pairs, nearly all in halides, and a like calculation of neutral oxygen vacancies was 0.8 eV off."}}, "run_times": {"this_property": ["Our DFT code, r²SCAN single point, 2 runs (80 atoms): 19 s (12 k-points) and 85 s (54 k-points) on 16 vCPUs (Intel Xeon).", "Our DFT code, r²SCAN single point with band energies, 3 runs (80 atoms): from 30 s (12 k-points, bands at 8 k-points) to 48 s (24 k-points, bands at 4 k-points) on 16 vCPUs (Intel Xeon), summing to 2.0 min.", "Our DFT code, HSE06 single point with band energies (80 atoms, 10 k-points, bands at 2 k-points): 6.5 min on 32 vCPUs (Intel Xeon).", "Our DFT code, r²SCAN DFPT Γ-point phonons, permittivity and Born charges with their ground state (80 atoms, 20 k-points, further k-points of its own for the field's response): 26 min on 16 vCPUs (Intel Xeon).", "pydefect, finite-size charge corrections, 13 runs: 3 to 6 s each on 4 vCPUs, summing to 56 s.", "Its runs, timed or not, include those on the perfect crystal, and any on an element, but not those behind its hull of competing phases."]}}